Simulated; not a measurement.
{"formula": "Cs2CeFe2O6", "space_group": "R-3m", "property": "refractive index and optical absorption", "method": {"name": "r²SCAN+U by independent particles, moved to HSE06's gap, without excitons, local fields, phonons or spin–orbit coupling", "program": "dft", "known_error": "We have no test on magnets, and in our tests on 54 other crystals with direct gaps over 1.2 eV, it missed the refractive index measured below the gap by 3% on average."}, "notes": ["In a magnet one shift for all transitions is crude, and those within an ion's own shell, which colour many such crystals, are missing. r²SCAN+U misplaces the f levels of Ce, so the transitions from or to them are unreliable.", "The onsets share the error of HSE06's gap. In our tests on 44 magnetic insulators of 3d metals, HSE06 missed the measured gap, mostly an edge of absorption, by 0.7 eV on average, and was usually too wide.", "The remaining notes are on the crystal's structure and ground state.", "In our tests on oxides, the gap in r²SCAN with a U missed measured ones by 0.5 eV on average, and was about as often too wide as too narrow.", "r²SCAN+U can choose the wrong magnetic order, or give one to a crystal that really has none."], "caution": "Some of these results are doubtful; see the notes after them.", "values": {"refractive_index_at_long_wavelengths": 1.96, "electronic_permittivity": 3.85, "refractive_index_at_589_nm": 2.06, "refractive_index_at_589_nm_by_polarisation": {"across c": 2.14, "along c": 1.89}, "birefringence_at_long_wavelengths": 0.2, "birefringence_at_589_nm": 0.246, "abbe_number": null, "onset_of_direct_absorption_at_1_per_μm_eV": 2.75, "onset_above_band_gap_eV": 0.08, "onset_of_direct_absorption_at_10_per_μm_eV": 3.48, "direct_absorption_at_589_nm_per_μm": 0, "efficiency_of_an_ideal_solar_cell_0.5_μm_thick_by_direct_absorption_percent": 6.9}, "structure": {"cell": {"a": 6.244, "c": 19.031}, "sites": [["Cs", "6c", 0, 0, 0.2098], ["Ce", "3a", 0, 0, 0], ["Fe", "6c", 0, 0, 0.4028], ["O", "18h", 0.1667, 0.8333, 0.5952]], "relaxed_in": "r²SCAN+U (U = 1 eV on Ce and 2.5 eV on Fe)", "starting_structure": "a calculated one from the Alexandria database"}, "ground_state": {"method": "r²SCAN+U", "program": "dft", "energy_above_hull_meV_per_atom": 253, "magnetic_order": "antiferromagnetic"}, "notes_on_the_results": {"notes": ["Every transition is moved up by 1.03 eV, which makes the least direct gap 2.71 eV, as in HSE06. The band gap in HSE06 is 2.67 eV, and without phonons nothing is absorbed between the two.", "The transition across r²SCAN+U's least direct gap is weak: its Kane energy 2|p|²/m is 0.01 eV, as a mean over polarisations (0.02 across c and 0.01 along c). No transition at that point up to 3.0 eV higher has a mean Kane energy of 1 eV.", "Some polarisation reaches 1 per μm at 2.71 eV, and at 2.91 eV all of them do, a spread of 0.20 eV. By axis, it is first reached at 2.74 eV across c and 2.90 eV along c. In between, the strongest absorption falls back to 1.5 per μm, at 2.80 eV.", "Up to 10 eV, the mean ε₂, smoothed by 0.1 eV, has 5 peaks, of which the lowest in energy and the most prominent are 2.4 at 3.9 eV, 4.3 at 5.0 eV, 2.8 at 6.3 eV and 2.6 at 7.6 eV.", "The mean index rises by 0.0999 from 656 to 486 nm, for an Abbe number of 10.6, which doesn't count, since the crystal absorbs at or near those wavelengths.", "Sunlight (AM1.5G) offers 4.3 mA/cm² above the band gap of 2.67 eV, of which a film 500 nm thick on a mirror, with no reflection at its front, absorbs 3.2. With only the radiative loss of a perfect absorber with that gap, a film's efficiency would be 6.9%.", "The order of its spins splits polarisations that the given structure makes alike, so the spread of the onsets is unsure, and the birefringence may owe something to that order."]}, "run_times": {"this_property": ["HSE06 single point with band energies (22 atoms, 24 k-points, bands at 6 k-points, spin-polarised): 19 min on 16 vCPUs (Intel Xeon).", "r²SCAN+U single point with independent-particle optics, 2 runs (22 atoms, 100 k-points, spin-polarised): 64 s (1 k-point for the optics, 79 empty bands) and 66 min (127 empty bands, k·p interpolation between the k-points) on 16 vCPUs (Intel Xeon).", "Together these used 23 vCPU-hours."]}}